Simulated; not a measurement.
{"material": "amorphous SiO₂/largely crystalline HfO₂ with an oxide layer of 75% Nd and 25% Sr", "family": "dipole layers between amorphous silica and largely crystalline hafnia", "design": {"dopant": "Nd", "codopant": "Sr", "share": 25}, "added_cations_1e14_per_cm2": {"Nd": 5.44, "Sr": 1.81}, "method": "Learned potentials made this structure. NEP89 quenched the two films, and PET-MAD relaxed them, and then, with every mass set to 25 u, melted the middle of the stack at 5000 K, held it at 3200 K for 4.5 ps, cooled it to 1400 K in 9 ps and then to 100 K, and relaxed it. r²SCAN in our DFT code at 500 eV (PAW, Γ point, dipole correction) then relaxed it for up to 12 steps, towards 0.12 eV/Å. Atoms tagged 0 stayed where the potentials put them, and those tagged 2 moved as one body. The undoped stacks' and crystalline oxides' values were calculated beforehand in our DFT code, with the same PAW files. A threshold shift is the vacuum step of a blank, which is the same stack with a layer of HfO₂, less this stack's. The learned potential is poor for open 4f shells, so it melted La in place of Nd, and only the DFT relaxation tells the two apart. There Nd is trivalent, with its 4f electrons held in the core, so their levels are left out of the gap.", "check_against_measurements": "This method missed its check: for six elements, differences between mean shifts were 0.32 V off, where 0.25 was allowed and predicting no change gives 0.44. That supports a large change's direction, and not its size. The other quantities are unchecked. No measured shift was compared for Nd. Measured with Sr alone, in other stacks: the most negative of five caps of unknown dose (Kirsch et al., Applied Physics Letters, 2008), whose shifts were 0.25 to 0.6 V in size (Sivasubramani et al., VLSI Symposium 2007).", "limits": "There is no silicon channel, gate metal or fixed charge, and the layer was put at the interface by hand. The potentials have no explicit long-range electrostatics. PET-MAD's energies favour large dipoles more than r²SCAN's do, so it probably exaggerates differences between layers. The slab's free faces can set its gap. The melt's height is fixed by an assumed volume for each oxide, which the added thickness mostly repeats.", "note": "This is one small glass. Its step scatters from glass to glass by 0.6 to 1.2 V, depending on the layer, so only the mean of many is a prediction. A state's shares are as our DFT code divides it among the atoms, and another division would give other shares.", "caution": "Some of these results are doubtful; see the notes after them.", "zero_of_the_shifts": "The blank only adds HfO₂ to HfO₂, which should shift nothing, yet its vacuum step lies 0.26 ± 0.05 V from that of the stack with no layer, for an unknown cause. So the zero of these shifts is unsure by about that much, and those from the blank were mostly more negative than the measured ones.", "threshold_shift_of_all_cells_V": {"mean": -0.916, "standard_error": 0.079, "cells": 127, "mean_from_the_stack_with_no_layer": -0.652}, "r2SCAN": {"vacuum_step_hafnia_less_silica_eV": 0.116, "slab_gap_eV": 4.155, "highest_filled_state_shares": {"O": 0.94, "Si": 0.0, "Hf": 0.04, "Nd": 0.01, "Sr": 0.0}, "lowest_empty_state_shares": {"O": 0.71, "Si": 0.24, "Hf": 0.0, "Nd": 0.04, "Sr": 0.01}, "threshold_shift_V": -0.89, "largest_force_left_eV_per_angstrom": 0.477, "dopants": {"Nd": {"effective_coordination_number": 5.09, "oxygen_bond_angstrom": 2.365, "share_of_its_oxygens_on_Si": 0.52, "share_of_its_oxygens_on_Hf": 0.48}, "Sr": {"effective_coordination_number": 5.3, "oxygen_bond_angstrom": 2.515, "share_of_its_oxygens_on_Si": 0.73, "share_of_its_oxygens_on_Hf": 0.45}}, "Si_O_Si_bridges": 38, "oxygens_on_one_Si": 19, "O_O_bonds": 0}, "structure_from_the_learned_potentials": {"cell_angstrom": [10.5, 10.5, 29.0], "elements": "O O O O O O Si O O O O Si O Si O O O O O O Si Si O O O Si O O Si Si O O Si O O O Si Si O O O Si O Si O Si O O O O O Si Si Si O O Si Si O Si O Si O Si O O O Si O O O Si O O O Hf O O O Hf Hf Hf O O O Hf Hf O O O O O O O O O O O Hf O O Hf O Hf O Hf O O Hf Hf O O Hf O O Hf Hf Hf O O O O O Hf Hf Hf O O O O O O Hf O O O Hf Hf O O Hf Hf O O Nd O Nd O Nd O O O O Nd Nd Sr O O O O O Sr Nd", "tags": "1000110101101101010001000110101111010011010010111001100011011011001000101211222212112122121222211111122121122121211221122221211112122112111222121111111111111111111", "positions_angstrom": [[3.737, 3.998, 19.143], [0.661, 9.747, 8.0], [6.392, 0.08, 5.735], [7.056, 6.276, 7.625], [3.227, 1.607, 15.625], [6.65, 4.523, 9.609], [3.548, 4.322, 8.247], [1.3, 4.636, 17.031], [1.014, 5.761, 5.377], [5.118, 7.633, 13.949], [9.097, 1.678, 11.773], [2.032, 4.522, 5.676], [3.98, 6.984, 11.347], [6.634, 9.301, 9.755], [0.21, 8.219, 5.882], [8.612, 2.105, 9.298], [8.786, 9.761, 6.725], [3.581, 5.371, 9.439], [6.623, 9.384, 8.149], [3.448, 2.837, 8.894], [7.683, 5.137, 8.556], [3.734, 8.555, 11.064], [4.848, 4.446, 7.277], [6.923, 8.059, 5.8], [3.56, 4.6, 5.024], [10.482, 5.913, 9.304], [4.956, 4.471, 11.559], [0.083, 6.417, 7.788], [1.678, 9.998, 9.308], [8.781, 2.547, 7.749], [7.685, 8.118, 10.144], [2.412, 4.9, 11.786], [3.89, 5.548, 18.546], [2.414, 8.746, 10.111], [0.452, 0.403, 5.622], [0.88, 4.863, 13.997], [10.4, 6.648, 6.178], [6.131, 1.59, 6.302], [0.518, 4.508, 9.734], [10.462, 7.262, 10.262], [1.228, 3.154, 5.227], [4.247, 8.988, 14.041], [7.602, 1.926, 6.862], [0.953, 1.858, 6.188], [2.041, 2.706, 13.115], [5.069, 4.354, 5.671], [8.759, 5.849, 9.63], [5.159, 9.06, 10.377], [6.618, 2.475, 11.151], [2.431, 1.623, 6.797], [10.278, 2.245, 7.242], [2.244, 4.328, 13.328], [7.92, 1.578, 10.717], [3.51, 1.493, 7.99], [5.62, 2.829, 5.35], [5.017, 1.381, 7.456], [8.887, 7.231, 10.758], [6.527, 4.12, 11.222], [8.871, 6.285, 5.692], [3.75, 5.437, 11.048], [0.946, 0.516, 10.289], [7.275, 6.494, 6.033], [7.522, 4.739, 12.269], [9.105, 0.621, 15.785], [2.263, 4.556, 7.288], [8.531, 4.134, 7.617], [7.281, 0.094, 10.49], [10.399, 9.663, 6.554], [6.222, 5.468, 5.278], [3.064, 0.186, 8.799], [3.23, 8.926, 15.296], [7.186, 9.444, 6.614], [9.238, 4.244, 18.366], [4.022, 10.263, 23.964], [9.424, 6.783, 18.24], [8.704, 7.929, 16.455], [9.258, 2.616, 21.962], [7.518, 7.823, 23.918], [7.524, 10.266, 23.966], [5.769, 3.864, 23.546], [5.755, 2.893, 19.694], [7.52, 1.206, 22.441], [5.992, 1.71, 18.104], [7.38, 1.491, 20.301], [4.019, 2.57, 23.913], [0.386, 0.2, 18.537], [4.024, 6.45, 22.44], [9.271, 0.086, 22.152], [0.682, 3.932, 19.958], [4.018, 5.014, 23.972], [0.564, 1.422, 20.316], [2.264, 2.61, 21.961], [0.524, 5.01, 23.976], [9.266, 7.864, 21.961], [5.773, 0.087, 22.149], [7.619, 6.691, 20.274], [7.454, 3.996, 20.14], [1.935, 9.313, 18.111], [2.298, 2.597, 19.831], [9.113, 9.384, 18.078], [9.094, 2.17, 15.214], [5.773, 9.115, 23.538], [5.767, 2.614, 21.958], [7.589, 5.461, 18.578], [7.519, 5.015, 23.976], [9.231, 2.895, 19.916], [0.096, 0.555, 16.475], [0.514, 2.568, 23.917], [9.268, 3.865, 23.551], [5.892, 8.07, 19.578], [5.772, 5.334, 22.156], [6.945, 7.188, 17.699], [7.521, 6.454, 22.446], [4.051, 1.65, 20.289], [10.185, 6.988, 15.66], [2.275, 9.112, 23.539], [0.525, 6.448, 22.444], [7.409, 0.234, 18.634], [0.356, 9.314, 20.086], [2.28, 7.859, 21.954], [7.513, 2.572, 23.919], [4.028, 7.821, 23.912], [9.272, 5.338, 22.164], [9.215, 8.105, 19.855], [4.021, 1.201, 22.439], [0.451, 5.392, 18.62], [9.205, 1.484, 18.541], [7.585, 7.191, 14.982], [0.439, 6.761, 20.309], [0.529, 7.818, 23.91], [2.453, 6.356, 18.864], [2.272, 5.332, 22.154], [9.272, 9.117, 23.544], [1.944, 1.587, 18.132], [5.796, 9.549, 18.172], [0.522, 10.259, 23.969], [7.208, 2.861, 16.462], [2.096, 8.184, 19.808], [7.519, 9.257, 20.103], [2.269, 0.084, 22.15], [0.52, 1.2, 22.443], [2.27, 3.864, 23.546], [7.678, 0.761, 16.602], [5.774, 7.863, 21.954], [3.81, 10.455, 17.162], [3.988, 8.632, 19.948], [1.184, 2.652, 15.885], [3.526, 9.256, 12.517], [5.675, 5.729, 15.326], [8.877, 9.648, 15.116], [8.796, 7.231, 12.316], [5.24, 10.29, 14.185], [3.514, 4.642, 14.255], [9.069, 5.507, 14.087], [0.596, 2.536, 11.083], [7.288, 8.95, 13.401], [6.241, 4.119, 17.903], [7.893, 4.713, 16.008], [5.058, 6.16, 19.496], [5.908, 3.088, 15.092], [4.095, 5.816, 16.979], [2.072, 6.639, 15.657], [4.398, 1.984, 13.822]]}, "structure_after_r2SCAN": {"cell_angstrom": [10.5, 10.5, 29.0], "elements": "O O O O O O Si O O O O Si O Si O O O O O O Si Si O O O Si O O Si Si O O Si O O O Si Si O O O Si O Si O Si O O O O O Si Si Si O O Si Si O Si O Si O Si O O O Si O O O Si O O O Hf O O O Hf Hf Hf O O O Hf Hf O O O O O O O O O O O Hf O O Hf O Hf O Hf O O Hf Hf O O Hf O O Hf Hf Hf O O O O O Hf Hf Hf O O O O O O Hf O O O Hf Hf O O Hf Hf O O Nd O Nd O Nd O O O O Nd Nd Sr O O O O O Sr Nd", "tags": "1000110101101101010001000110101111010011010010111001100011011011001000101211222212112122121222211111122121122121211221122221211112122112111222121111111111111111111", "positions_angstrom": [[3.393, 4.229, 18.798], [0.661, 9.747, 8.0], [6.392, 0.08, 5.735], [7.056, 6.276, 7.625], [3.045, 1.647, 15.249], [6.612, 4.518, 9.559], [3.548, 4.322, 8.247], [1.008, 4.767, 16.576], [1.014, 5.761, 5.377], [4.957, 7.69, 13.848], [9.049, 1.769, 11.792], [2.032, 4.522, 5.676], [4.339, 7.083, 11.058], [6.625, 9.363, 9.749], [0.21, 8.219, 5.882], [8.626, 2.135, 9.303], [8.786, 9.761, 6.725], [3.552, 5.392, 9.405], [6.623, 9.384, 8.149], [3.448, 2.837, 8.894], [7.683, 5.137, 8.556], [3.753, 8.58, 10.92], [4.848, 4.446, 7.277], [6.923, 8.059, 5.8], [3.56, 4.6, 5.024], [10.481, 5.948, 9.316], [4.899, 4.489, 11.522], [0.083, 6.417, 7.788], [1.68, 9.982, 9.295], [8.781, 2.547, 7.749], [7.585, 8.119, 10.2], [2.44, 5.44, 11.802], [3.456, 5.801, 18.332], [2.438, 8.66, 9.945], [0.452, 0.403, 5.622], [0.547, 4.412, 13.455], [10.4, 6.648, 6.178], [6.131, 1.59, 6.302], [0.524, 4.556, 9.767], [10.4, 7.332, 10.215], [1.228, 3.154, 5.227], [4.125, 9.08, 13.835], [7.602, 1.926, 6.862], [0.953, 1.858, 6.188], [2.3, 2.85, 12.442], [5.069, 4.354, 5.671], [8.745, 5.86, 9.618], [5.136, 9.31, 10.361], [6.549, 2.467, 11.087], [2.431, 1.623, 6.797], [10.278, 2.245, 7.242], [2.116, 4.391, 13.031], [7.904, 1.618, 10.72], [3.51, 1.493, 7.99], [5.62, 2.829, 5.35], [5.017, 1.381, 7.456], [8.838, 7.24, 10.736], [6.464, 4.113, 11.165], [8.871, 6.285, 5.692], [3.81, 5.584, 10.988], [0.949, 0.474, 10.293], [7.275, 6.494, 6.033], [7.504, 4.745, 12.153], [8.903, 0.865, 15.25], [2.263, 4.556, 7.288], [8.531, 4.134, 7.617], [7.365, 0.107, 10.464], [10.399, 9.663, 6.554], [6.222, 5.468, 5.278], [3.064, 0.186, 8.799], [3.154, 9.12, 15.111], [7.186, 9.444, 6.614], [8.968, 4.343, 17.905], [3.733, 10.41, 23.459], [9.043, 6.943, 17.686], [8.833, 8.181, 15.883], [8.97, 2.764, 21.457], [7.23, 7.97, 23.413], [7.235, 10.413, 23.461], [5.481, 4.012, 23.041], [5.503, 2.986, 19.229], [7.232, 1.353, 21.936], [5.773, 1.84, 17.587], [7.098, 1.604, 19.786], [3.731, 2.718, 23.408], [0.094, 0.37, 18.058], [3.736, 6.598, 21.935], [8.983, 0.234, 21.647], [0.408, 4.103, 19.47], [3.73, 5.161, 23.467], [0.259, 1.59, 19.814], [1.976, 2.758, 21.456], [0.236, 5.157, 23.471], [8.978, 8.012, 21.456], [5.485, 0.235, 21.644], [7.313, 6.822, 19.804], [7.187, 4.128, 19.689], [1.492, 9.413, 17.556], [2.01, 2.781, 19.373], [8.871, 9.537, 17.586], [8.841, 2.458, 14.81], [5.485, 9.263, 23.033], [5.478, 2.761, 21.453], [7.32, 5.557, 18.149], [7.231, 5.162, 23.471], [8.963, 3.013, 19.428], [-0.133, 0.791, 15.983], [0.226, 2.715, 23.412], [8.98, 4.012, 23.046], [5.528, 8.222, 19.079], [5.484, 5.482, 21.651], [6.251, 7.12, 17.456], [7.232, 6.601, 21.941], [3.776, 1.797, 19.756], [10.224, 7.135, 15.133], [1.986, 9.26, 23.034], [0.236, 6.595, 21.939], [7.145, 0.332, 18.099], [0.054, 9.481, 19.624], [1.992, 8.007, 21.449], [7.225, 2.719, 23.414], [3.74, 7.968, 23.407], [8.984, 5.485, 21.659], [8.908, 8.247, 19.375], [3.732, 1.349, 21.934], [0.103, 5.534, 18.124], [8.904, 1.634, 18.018], [7.506, 7.3, 14.799], [0.071, 6.906, 19.803], [0.241, 7.966, 23.406], [1.995, 6.58, 18.302], [1.984, 5.48, 21.649], [8.983, 9.264, 23.039], [1.695, 1.725, 17.684], [5.583, 9.675, 17.598], [0.234, 10.407, 23.464], [6.993, 2.969, 16.089], [1.785, 8.378, 19.32], [7.195, 9.375, 19.57], [1.981, 0.232, 21.645], [0.232, 1.347, 21.938], [1.982, 4.011, 23.041], [7.455, 0.869, 16.041], [5.485, 8.01, 21.449], [3.506, 10.546, 16.968], [3.614, 9.105, 19.172], [1.115, 2.786, 15.528], [3.315, 9.143, 12.359], [5.533, 5.904, 15.313], [8.802, 9.87, 14.558], [8.766, 7.169, 12.286], [5.124, 10.372, 13.712], [3.108, 4.661, 14.255], [8.945, 5.412, 13.944], [0.51, 2.531, 11.0], [7.089, 8.911, 13.082], [5.893, 4.263, 17.531], [7.643, 4.894, 15.804], [4.186, 6.567, 19.562], [5.749, 3.326, 14.699], [3.891, 6.084, 16.832], [2.066, 6.834, 15.419], [4.316, 2.061, 13.557]]}, "notes_on_the_results": {"known_limit": "Where our DFT code holds a lanthanide's 4f shell in the core, it uses pslibrary's PAW files with an added f projector. That projector was set by agreement with VASP, so a repeat in VASP isn't wholly independent. "}, "run_times": ["melt and quench of 2 cells with the learned potential PET-MAD, 64 runs (163 atoms): 2,033 to 6,012 s each on 4 vCPUs (AMD EPYC, Intel Xeon).", "r²SCAN relaxation in our DFT code, 127 runs (163 atoms): 137 to 803 s each on 16 vCPUs (AMD EPYC, Intel Xeon).", "HSE06 single point in our DFT code, 4 runs (163 atoms): 498 to 912 s each on 16 vCPUs (AMD EPYC, Intel Xeon)."]}